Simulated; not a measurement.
{"formula": "Sr3Au8Bi", "space_group": "R3m", "property": "plasma frequency and Fermi velocity", "method": {"name": "r²SCAN", "program": "The DFT code and BoltzTraP2 26.3.1", "known_error": "In our tests on 28 metals, its plasma frequencies missed the measured ones by 13% in the median and were mostly too high, most of all in the magnets Fe and FeSn, at 1.7 and 2.6 times the measured."}, "notes": ["BoltzTraP2 interpolated the bands from 1513 irreducible k-points. The sums over the Fermi surface are at 300 K, without spin–orbit coupling. The plasma frequency is Drude's, unscreened. All electrons are taken to have one mean free path λ, which isn't calculated. Correlations that make electrons heavier are left out."], "values": {"plasma_frequency_eV": 2.84, "rms_fermi_velocity_1e5_m_per_s": 4.72, "resistivity_times_mean_free_path_1e-16_ohm_m2": 30.9, "lowest_plasma_frequency_eV": 1.75, "highest_plasma_frequency_eV": 3.25, "resistivity_times_mean_free_path_along_best_axis_1e-16_ohm_m2": 24.1, "resistivity_times_mean_free_path_along_worst_axis_1e-16_ohm_m2": 70.2}, "structure": {"cell": {"a": 5.718, "c": 28.723}, "sites": [["Sr", "3a", 0, 0, 0], ["Sr", "3a", 0, 0, 0.1291], ["Sr", "3a", 0, 0, 0.5132], ["Au", "3a", 0, 0, 0.3189], ["Au", "3a", 0, 0, 0.818], ["Au", "9b", 0.1651, 0.8349, 0.4041], ["Au", "9b", 0.1689, 0.8311, 0.8993], ["Bi", "3a", 0, 0, 0.6342]], "relaxed_in": "r²SCAN", "starting_structure": "a calculated one from the Alexandria database"}, "ground_state": {"method": "r²SCAN", "program": "dft", "energy_above_hull_meV_per_atom": 101, "magnetic_order": "none"}, "notes_on_the_results": {"notes": ["The plasma frequency is 3.25 eV in the ab plane and 1.75 along c, with a root mean square of 2.84. On their own k-mesh, these sums have 0.31 states per eV and atom at the Fermi level.", "The resistivity times λ is 24.1 × 10⁻¹⁶ Ω m² in the ab plane and 70.2 along c, with a harmonic mean of 30.9."]}, "run_times": {"this_property": ["r²SCAN single point with band energies (12 atoms, 196 k-points, bands at 35 k-points): 54 s on 4 vCPUs (Intel Xeon).", "r²SCAN single point with band energies, 9 runs (12 atoms, 196 k-points): from 33 s (bands at 213 k-points) to 2.0 min (bands at 320 k-points) on 16 vCPUs, summing to 10 min.", "BoltzTraP2, band interpolation and Boltzmann transport, 5 runs (12 atoms, 6 bands): from 2 s (35 irreducible k-points) to 13 s (1,513 irreducible k-points) on 4 vCPUs (Intel Xeon), summing to 25 s.", "Together these used 2.8 vCPU-hours."]}}